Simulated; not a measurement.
{"formula": "Al2GeSe", "space_group": "I-42d", "property": "point defect", "of": {"defect": "interstitial H"}, "method": {"name": "HSE06 supercell at one k-point, with the atoms held where r²SCAN left them after a search in PBEsol, and corrected for its size", "program": "VASP 6.6.1, with our DFT code for the band gap and the permittivities, and pydefect 0.10.1 for the correction", "known_error": "Hydrogen's levels were 0.09 eV from measured ones on average in eight semiconductors."}, "notes": ["Charges from +1 to −1 were calculated, in a supercell of 48 atoms whose images lie 10.7 Å apart. There, at one mean-value k-point, away from Γ, VASP relaxed eleven defect structures with PBEsol, and then, with r²SCAN, the best at each charge that the defect held. A relaxation stops, often at its first step in the second functional, once it is predicted to gain under 4 meV more in the first or 8 meV in the second, and that gain is counted. One that runs out of steps may have up to 50 meV left. The size correction (after Kumagai and Oba) uses a static permittivity of 12.1 to 12.4 by axis.", "Only its likeliest places were calculated, so a lower one may have been missed. Only the nearest neighbours are listed, so longer bonds may be left out.", "The remaining notes are on the crystal's structure and ground state.", "The gap in r²SCAN is typically 20 to 30% too narrow, by our tests."], "caution": "Some of these results are doubtful; see the notes after them.", "structure": {"cell": {"a": 5.723, "c": 11.576}, "sites": [["Al", "8d", 0.2317, 0.25, 0.125], ["Ge", "4a", 0, 0, 0], ["Se", "4b", 0, 0, 0.5]], "relaxed_in": "r²SCAN", "starting_structure": "a calculated one from the Alexandria database"}, "values": {"host_band_gap_eV": 1.81, "stable_charges": null, "transition_levels": [{"charges": "+1/-1", "above_valence_band_eV": null, "below_conduction_band_eV": null}]}, "ground_state": {"method": "r²SCAN", "program": "our DFT code", "energy_above_hull_meV_per_atom": 13, "magnetic_order": "none"}, "notes_on_the_results": {"notes": ["VASP then ran HSE06 on two of the defect's structures and on the perfect cell, with the atoms held. Those are the states that were stable in r²SCAN or might become so, and the hybrid hasn't tested any other charge. The valence-band top is the perfect cell's highest level, moved by r²SCAN's step from its k-point to the true top, and the gap of 1.8 eV is HSE06's by our DFT code.", "As the Fermi level rises through the gap, the defect's charge seems to go from +1 to −1. (+1/−1) isn't settled: at a charge of 0, not every starting structure settled in the search for a distortion that traps its electron. Whatever that state's energy, the charges +1 and −1 cross 1.03 eV above the valence-band top and 0.78 eV below the conduction-band bottom, so the donor level is at least that deep. The charge of −1 may not be stable at all, since the state at a charge of 0 may lie lower.", "Counting from the valence-band top, the study from r²SCAN's energies, in the same gap, has (+1/−1) unsettled at 0.99 eV.", "At a charge of +1, it has 1 Ge at 1.62 Å and 1 Al at 1.70 Å. At a charge of −1, it has 2 Al at 1.72 to 1.83 Å.", "Not every starting structure settled in the search for a distortion that traps an electron at a charge of +1, so a lower state at a charge of 0 may have been missed."]}, "run_times": {"this_property": ["Our DFT code, r²SCAN single point (8 atoms, 75 k-points): 6 s on 4 vCPUs (AMD EPYC).", "Our DFT code, HSE06 single point with band energies (8 atoms, 75 k-points, bands at 6 k-points): 67 s on 16 vCPUs (AMD EPYC).", "Our DFT code, r²SCAN single point with band energies (8 atoms, 5×5×5 k-mesh, bands at 4 k-points): 7 s on 4 vCPUs (AMD EPYC).", "Our DFT code, r²SCAN DFPT Γ-point phonons, permittivity and Born charges with their ground state (8 atoms, 75 k-points, further k-points of its own for the field's response): 32 s on 16 vCPUs (AMD EPYC).", "pydefect, finite-size charge corrections, 16 runs: 2 to 3 s each on 4 vCPUs, summing to 35 s.", "Its runs, timed or not, include those on the perfect crystal, and the semilocal search for the defect's structures."]}}